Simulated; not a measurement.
{"step": "CH3N* → CH2N* + H*", "face": "CoSi₂(110)", "about": "Part of a network of reactions for the thermal atomic layer deposition of CoSi2 on itself. The slab was cut from the crystal at rev-vdW-DF2's lattice (a = 5.349 Å), and is 7.6 Å thick, with its lowest 60% of atoms held and Co and Si outermost. In rev-vdW-DF2 its surface energy is 16% above that of the lowest face that was tried, (111), at chemical potentials midway between those of the film's equilibria with its two neighbouring solids. In rev-vdW-DF2's tests of this slab with Cl, CO and an adatom, a finer k-mesh than the energies' moved an energy of adsorption by up to 0.03 eV (1.8%), a wider cell (where the site was the same) by 0.02 eV (1.3%), and more held layers by 0.03 eV (1.8%), where the percentages are of those energies' mean size.", "method": "Plane-wave PAW DFT in our DFT code. rev-vdW-DF2 made the structures and vibrations, from starts that learned potentials proposed, and r²SCAN+rVV10, optB88-vdW and RPBE are single points on those structures. optB88-vdW is close kin to rev-vdW-DF2, so their agreement shows little, and RPBE has no dispersion, so it binds large fragments too weakly. A star marks what is adsorbed. Each fragment is alone in its cell on a clean face, where a film that grows is crowded and rough. Energies are electronic, with no zero-point energy unless they say so. The slab is Co30Si60, with its lowest 54 atoms held, in a cell of 1.21 nm² by 25 Å, with a dipole correction. Its k-mesh is 2×2 shifted for structures and 3×3 shifted for energies, which are extrapolated from a Gaussian smearing of 0.2 eV. Each energy had a search for lower electronic states. rev-vdW-DF2's also tested for a magnet, and the other methods have spin only where it found one. Wavenumbers are with the slab held still, so by the reduced mass the stretch of a bond to one of its atoms is too low, by up to about half where that atom is much the lighter. Reactants and products are each at their lowest found, and apart, from runs that aren't among those timed here. Atoms count as bonded within 1.22 times the sum of their covalent radii plus 0.1 Å, and hollows of different stacking aren't told apart.", "search": "The learned potential PET-MAD began 18 scans and 40 guesses with the bonds half made, and refined the lowest, which it also tried at 24 other places. Another learned potential climbed from 32 copies of the lowest tops. DFT tried 4 of the lowest paths, and a lower one may exist. Moves between sites and conformers are taken to be faster than the step. One calculator jumped between all these structures, which is the likely cause of any warning on its trajectory's energy.", "known_errors": ["Against 15 barriers of small molecules on Ru, Rh, Ir and NiAl, derived from measurements (three are those of functionals that match molecular beams, one of them RPBE), the mean absolute error was 0.41 eV (46% of the mean size) in rev-vdW-DF2, 0.50 (55%) in r²SCAN+rVV10, 0.35 (39%) in optB88-vdW and 0.16 (18%) in RPBE. On average rev-vdW-DF2 put the 7 from the gas 0.56 eV (77%) too low, the 5 splittings on the surface 0.29 eV (31%) too low and the 3 recombinations 0.28 eV (22%) too high. In rev-vdW-DF2, 29 differences between them of over 0.2 eV (0.87 on average) were 58% off, and 86% had the right sign. So rev-vdW-DF2 missed our pass mark (0.2 eV and 25%, with differences under 50% off and 85% right in sign). RPBE met it. Trends between faces are barely tested. No measured case had a halogen, a precursor or a large ligand, or was on Mo or a silicide.", "A random 162 steps were searched again on PET-MAD alone, about three times as hard and from another seed. In rev-vdW-DF2 its top was over 0.1 eV lower (about 14% of a typical barrier) in 24, and that much higher in 11. Only 10 of the lower ones were converged saddles that lead to the products, and those were at most 0.5 eV lower.", "As a test of the program alone, VASP made r²SCAN+rVV10 single points on the same structures for 1099 steps of smaller fragments without spin. Its barriers differed from our DFT code's by a mean 0.004 eV (0.6% of their mean size), and by at most 0.03."], "outcome": "The top is a saddle that was converged on DFT's forces, with a negative curvature along its mode. DFT relaxations from its two sides gave the structures before and after it. Those could stop at 0.05 eV/Å, so either may be a shelf and no true minimum.", "top_above_the_reactants_eV": {"rev-vdW-DF2": 1.23, "r²SCAN+rVV10": 1.28, "optB88-vdW": 1.26, "RPBE": 1.41, "range": "0.18 eV, 14% of their mean size (0.05 eV without RPBE)"}, "reaction_energy_eV": {"rev-vdW-DF2": 0.74, "r²SCAN+rVV10": 0.7, "optB88-vdW": 0.77, "RPBE": 0.79, "range": "0.09 eV, 12% of their mean size (0.07 eV without RPBE)", "signs": "agree"}, "rates": {"about": "By transition-state theory, at kT/h over the highest in free energy of the top and the two sides, with no tunnelling, diffusion or count of equivalent paths. Where two fragments meet, a constant is per site, and is to be multiplied by both coverages. The adsorbate's atoms vibrate harmonically on a rigid slab, with imaginary modes and those under 50 cm⁻¹ raised to that, which understates the entropy of what is loosely bound.", "°C": [200, 300, 400], "forward": {"rev-vdW-DF2_zero_point_change_to_the_top_eV": -0.17, "rev-vdW-DF2_prefactor_over_the_top_at_300_°C_per_s": "5.4e+11", "log10_rate_constant_per_s": {"rev-vdW-DF2": [0.5, 2.5, 3.9], "r²SCAN+rVV10": [-0.1, 2.0, 3.5], "optB88-vdW": [0.1, 2.2, 3.6], "RPBE": [-1.4, 0.9, 2.5], "range": [1.9, 1.6, 1.4], "range_without_RPBE": [0.6, 0.5, 0.4]}}, "backward": {"rev-vdW-DF2_zero_point_change_to_the_top_eV": -0.04, "rev-vdW-DF2_prefactor_over_the_top_at_300_°C_per_s": "2.1e+12", "log10_rate_constant_per_s": {"rev-vdW-DF2": [7.6, 8.5, 9.1], "r²SCAN+rVV10": [6.5, 7.6, 8.3], "optB88-vdW": [7.6, 8.4, 9.0], "RPBE": [6.2, 7.3, 8.1], "range": [1.4, 1.2, 1.0], "range_without_RPBE": [1.1, 0.9, 0.8]}}}, "in_rev-vdW-DF2": {"apart": {"CH3N*": "N to 2 Si", "CH2N*": "N to 2 Si", "H*": "H to 1 Co and 1 Si"}, "along_the_path": {"before": {"eV_against_the_top_on_the_structures_mesh": -1.25, "parting_C1–H2_Å": 1.1, "bonded": "N to 2 Si"}, "top": {"eV_against_the_top_on_the_structures_mesh": 0.0, "parting_C1–H2_Å": 1.68, "bonded": "H to 1 Si; N to 2 Si"}, "after": {"eV_against_the_top_on_the_structures_mesh": -0.4, "parting_C1–H2_Å": 3.91, "bonded": "H to 1 Si; N to 2 Si"}}, "at_the_top": {"bonds_to_the_slab_Å": {"H2–Si(s)": [1.68], "N5–Si(s)": [1.83, 1.85]}, "own_bonds_Å": {"C1–H3": 1.1, "C1–H4": 1.1, "C1–N5": 1.33}, "bader_charge_e": -1.48, "bader_charges_e": {"C1": 0.51, "H2": -0.39, "H3": 0.07, "H4": 0.07, "N5": -1.74}, "work_function_eV": {"clean": 5.09, "with_it": 4.7}, "largest_move_of_a_slab_atom_Å": 0.26, "wavenumbers_cm-1": "834i 199 236 384 413 503 508 872 891 1145 1210 1358 1452 2971 3072", "structure_Å": "C1 0.00 0.00 2.01; H2 0.91 -1.20 1.28; H3 -0.72 -0.69 2.47; H4 0.90 0.26 2.59; N5 -0.43 0.86 1.09; Si(s) 1.86 -1.76 0.02; Si(s) -1.92 0.71 0.00; Si(s) 0.69 1.73 -0.08"}}, "run_times": ["a search for a fragment's poses with the learned potential PET-MAD (95 atoms): 383 s on 16 vCPUs (Intel Xeon).", "a search for a step's saddles with the learned potential PET-MAD (95 atoms): 1,025 s on 16 vCPUs (AMD EPYC).", "rev-vdW-DF2 search for a saddle and its ends in our DFT code, with the learned potential PET-MAD choosing the steps, 2 runs (95 atoms): 913 to 1,128 s each on 16 vCPUs (AMD EPYC, Intel Xeon).", "rev-vdW-DF2 relaxation of a slab in our DFT code (90 atoms): 25 s on 16 vCPUs (AMD EPYC).", "rev-vdW-DF2 single point on a slab in our DFT code, with a search for lower electronic states, 3 runs (90 to 95 atoms): 59 to 470 s each on 16 vCPUs (AMD EPYC, Intel Xeon).", "r²SCAN+rVV10 single point on a slab in our DFT code, with a search for lower electronic states, 2 runs (90 to 95 atoms): 132 to 666 s each on 16 vCPUs (AMD EPYC, Intel Xeon).", "optB88-vdW single point on a slab in our DFT code, with a search for lower electronic states, 2 runs (90 to 95 atoms): 69 to 154 s each on 16 vCPUs (AMD EPYC, Intel Xeon).", "RPBE single point on a slab in our DFT code, with a search for lower electronic states, 2 runs (90 to 95 atoms): 38 to 98 s each on 16 vCPUs (AMD EPYC).", "searches for saddles and their ends with a learned potential, and not DFT (95 atoms): 32 s on one shared H100.", "rev-vdW-DF2 force constants of an adsorbate by finite differences in our DFT code (95 atoms): 1,445 s on 16 vCPUs (Intel Xeon)."]}